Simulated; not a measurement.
{"formula": "ScPdZn2", "space_group": "Fm-3m", "property": "Bader charges", "method": {"name": "r²SCAN, with Bader's analysis of the density", "program": "our DFT code", "known_error": "In our tests on over 100 crystals, our DFT code's and VASP's mean charges of an element differed by 0.01 e in the median, and by about 0.3 e at most, in perchlorates, where our DFT code's match a calculation with all the electrons."}, "notes": ["A Bader charge is not an oxidation state: in a salt it's usually smaller, and in an alloy it also counts how the atoms share the space.", "Our own script averages the atoms' charges, and gives any maximum of the density on a bond between two like atoms of a non-metal or metalloid to those atoms.", "Electrons between the atoms, as in an electride, count as an atom's unless the density has a maximum there."], "values": {"mean_charges_e": {"Sc": 1.51, "Pd": -1.07, "Zn": -0.22}, "mean_basin_volumes_Å3": {"Sc": 10.8, "Pd": 20.6, "Zn": 15.2}}, "structure": {"cell": {"a": 6.276}, "sites": [["Sc", "4a", 0, 0, 0], ["Pd", "4b", 0.5, 0.5, 0.5], ["Zn", "8c", 0.25, 0.25, 0.25]], "relaxed_in": "r²SCAN", "starting_structure": "a calculated one from the Open Quantum Materials Database"}, "ground_state": {"method": "r²SCAN", "program": "our DFT code", "energy_above_hull_meV_per_atom": 32, "magnetic_order": "none"}, "notes_on_the_results": {"notes": ["The remaining notes are on the crystal's structure and ground state.", "The crystal's relaxation began in space group I4/mmm with 4 atoms in the primitive cell, and ended within 0.03 Å of the higher symmetry of space group Fm-3m."]}, "run_times": {"this_property": ["Our DFT code, r²SCAN single point with Bader charges (4 atoms, 15×15×15 k-mesh): 18 s on 4 vCPUs (AMD EPYC)."]}}